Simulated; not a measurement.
{"formula": "TiWFe4", "space_group": "F-43m", "property": "magnetocrystalline anisotropy and orbital moments", "method": {"name": "r²SCAN with spin–orbit coupling, by second variation with a local stand-in for r²SCAN's exchange–correlation kernel in the spins' response", "program": "dft", "known_error": "We haven't tested its orbital moments against measurements."}, "notes": ["Orbital moments are means over a site's atoms, within atomic spheres, in second variation, and positive where parallel to the atom's spin.", "The finest k-mesh has 512 points, with 55 empty bands and a smearing of 0.1 eV.", "The remaining notes are on the crystal's structure and ground state.", "r²SCAN puts the magnetic metals Cr, Fe and Co too low in energy beside many of their compounds, so one that has been made can seem unstable, most of all where that element is among its competing phases.", "r²SCAN can give a metal moments that are too large, or that the real one lacks, and can choose the wrong order."], "structure": {"cell": {"a": 6.77}, "sites": [["Ti", "4a", 0, 0, 0], ["W", "4c", 0.25, 0.25, 0.25], ["Fe", "16e", 0.6247, 0.6247, 0.6247]], "relaxed_in": "r²SCAN", "starting_structure": "a calculated one from the Alexandria database"}, "values": {"anisotropy_constant_MJ_per_m3": null, "spin_magnetisation_T": 1.33, "orbital_moments_μB": {"spins along a": {"Ti": -0.027, "W": 0.095, "Fe": 0.053}}}, "ground_state": {"method": "r²SCAN", "program": "dft", "energy_above_hull_meV_per_atom": 133, "magnetic_order": "ferromagnetic"}, "notes_on_the_results": {"notes": ["Spin–orbit coupling is added to the collinear state by second variation. In r²SCAN the spin moments within atomic spheres are Ti −0.33, W −0.04, Fe 2.45 μB.", "The crystal and its order are cubic, so to second order in the coupling no direction is favoured. The fourth-order constant that is left isn't calculated. In a metal it is usually some hundredths of a MJ/m³, but can be much more where an atom has a large orbital moment."]}, "run_times": {"this_property": ["r²SCAN single point with force-theorem magnetic anisotropy (6 atoms, 8×8×8 k-mesh, spin-polarised): 41 s on 4 vCPUs (AMD EPYC)."]}}